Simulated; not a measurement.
{"formula": "PuP2ClO8", "space_group": "C2/m", "property": "magnetic ground state among collinear orders", "method": {"name": "r²SCAN", "program": "dft", "known_error": "On compounds of Ce, Yb and the actinides in our tests, it told rightly whether a magnet has a net moment or is an antiferromagnet in 29 of 41, and gave moments to 30 of 43 that have no magnetic order."}, "notes": ["The moments are spins alone, and a site's is that within a sphere whose radius is about 0.4 of its atom's shortest bond.", "A label such as O2 counts that element's sites, in the structure's order.", "The values with spin–orbit coupling rest on a further run, with no atom moved and the spins started along c. All the others leave it out. A small change in an actinide's spin doesn't show that the coupling matters little.", "The polarisation is averaged over about 0.1 eV.", "A partly filled 5f shell has several states in r²SCAN, and a calculation can end in one that is up to 0.1 eV per atom above the lowest, with another gap and another ranking of the magnetic orders.", "The moments on plutonium are the spins alone, without the orbital moment, which opposes the spin and is usually as large or larger. The real moments on plutonium, and their order, may be quite different, or they may vanish.", "r²SCAN can give a metal moments that are too large, or that the real one lacks, and can choose the wrong order."], "caution": "Some of these results are doubtful; see the notes after them.", "values": {"magnetic_order": "ferromagnetic", "kind_of_order_is_decided_in_this_method": true, "net_moment_μB_per_formula_unit": 3.0, "magnetisation_T": 0.17, "site_moments_μB": {"Pu": 3.4, "Cl": -0.15, "O2": -0.17, "O3": -0.04}, "spin_polarisation_at_fermi_level_percent": 100, "whole_band_gap_of_the_insulating_spin_eV": 2.65, "with_spin_orbit": {"sizes_of_spin_moments_μB": {"Pu": 3.19, "O": {"from": 0.0, "to": 0.15}}, "net_spin_moment_μB_per_formula_unit": 2.85}, "without_it_on_the_same_k_points": {"sizes_of_spin_moments_μB": {"Pu": 3.4, "O": {"from": 0.0, "to": 0.17}}, "net_spin_moment_μB_per_formula_unit": 3.0}, "list_of_orders": [{"order": "parallel spins", "energy_meV_per_magnetic_atom": 0}, {"order": "spins opposed in half of the Pu–Pu pairs at 5.62 Å, none at 5.66 Å and none at 8.11 Å", "energy_meV_per_magnetic_atom": 43}, {"order": "spins opposed in half of the Pu–Pu pairs at 5.62 Å, all at 5.66 Å and none at 8.11 Å", "energy_meV_per_magnetic_atom": 49}, {"order": "spins opposed in all of the Pu–Pu pairs at 5.62 Å, none at 5.66 Å and none at 8.11 Å", "energy_meV_per_magnetic_atom": 55}]}, "structure": {"cell": {"a": 9.71, "b": 5.659, "c": 8.109, "beta": 108.74}, "sites": [["Pu", "2a", 0, 0, 0], ["P", "4i", 0.2857, 0, 0.786], ["Cl", "2c", 0, 0, 0.5], ["O", "4i", 0.1803, 0, 0.8894], ["O", "4i", 0.202, 0, 0.5845], ["O", "8j", 0.1185, 0.2789, 0.178]], "relaxed_in": "r²SCAN", "starting_structure": "a calculated one from the Alexandria database"}, "ground_state": {"method": "r²SCAN", "program": "dft", "energy_above_hull_meV_per_atom": 134}, "notes_on_the_results": {"notes": ["By their coarse meshes of k-points, the list's energies can be several meV off.", "This is the lowest state found from seven collinear starts. The list's distances and energies, per Pu, are from rougher runs with fewer k-points, on the structure relaxed from parallel spins. With the two compared states relaxed and with the full k-points, the best other state (spins opposed in none of the pairs at 5.62 Å, none at 5.66 Å and all at 8.11 Å) lies 12.8 meV per Pu higher. The list leaves out further states, from +128 up.", "The best other state, which lay at +128 meV per Pu in the rougher runs, has relaxed into a structure that differs from the ground state's by a strain of up to 4.2% and shifts of up to 0.16 Å. A start with parallel spins that is relaxed from there reaches no clearly lower form.", "It is a half-metal, with its gap in the minority spin. r²SCAN puts the filled 5f levels of plutonium too high and the empty ones too low, which can close a gap, and then makes its magnetic order and spin polarisation unreliable. Such salts are usually insulators, so the real crystal may well have a gap.", "Spin–orbit coupling takes the ground state's density of states at the Fermi level from 0.08 to 0.16 per eV per atom."]}}